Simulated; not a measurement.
{"formula": "MgZnSe2", "space_group": "P-4m2", "property": "point defect", "of": {"defect": "Zn on Mg's site"}, "method": {"name": "r²SCAN+rVV10 supercell at one k-point, searched from several starting structures in PBEsol, corrected for its size, and set against HSE06's band edges, with the energies of the states that are stable or nearly so from a larger supercell of 96 atoms", "program": "VASP 6.6.1, with our DFT code for the band edges and the permittivity, and pydefect 0.10.1 for the correction", "known_error": "This sort of defect wasn't checked systematically, but donors' levels deeper than 0.1 eV were 0.4 eV from measured ones on average, and anion vacancies' 0.6 eV; formation energies were 0.5 eV off for Schottky and Frenkel pairs, nearly all in halides, and a like calculation of neutral oxygen vacancies was 0.8 eV off; those tests had no larger supercell."}, "notes": ["Charges from +2 to −2 were calculated, in a supercell of 48 atoms whose images lie 10.8 Å apart. There, at one mean-value k-point, away from Γ, VASP relaxed 15 defect structures with PBEsol, and then, with r²SCAN+rVV10, the best at each charge that the defect held. A relaxation stops, often at its first step in the second functional, once it is predicted to gain under 4 meV more in the first or 8 meV in the second, and that gain is counted. One that runs out of steps may have up to 50 meV left. The size correction (after Kumagai and Oba) uses a static permittivity of 7.8 to 8.1 by axis.", "The remaining notes are on the crystal's structure and ground state.", "The gap in r²SCAN+rVV10 is typically 20 to 30% too narrow, by our tests."], "caution": "Some of these results are doubtful; see the notes after them.", "values": {"host_band_gap_eV": 2.94, "stable_charges": [0], "transition_levels": [], "formation_energy_with_fermi_level_at_valence_band_top_eV": {"+2": 0.53, "+1": 0.3, "0": -0.04}, "formation_energy_with_fermi_level_in_mid_gap_eV": -0.04, "growth_for_these_energies": {"favours_the_defect": "most", "chemical_potentials_from_elements_at_0_K_eV": {"Zn": 0.0, "Mg": -1.29}, "in_equilibrium_with": ["the phases into which the crystal would decompose, in its place", "solid ZnSe from the Materials Project"]}}, "structure": {"cell": {"a": 4.08, "c": 5.817}, "sites": [["Mg", "1a", 0, 0, 0], ["Zn", "1c", 0.5, 0.5, 0.5], ["Se", "2g", 0, 0.5, 0.2629]], "relaxed_in": "r²SCAN+rVV10", "starting_structure": "an ordered model of a disordered alloy, made by putting other elements into a structure from the Materials Project or the Crystallography Open Database and relaxing it with the learned potential PET-OMat"}, "ground_state": {"method": "r²SCAN+rVV10", "program": "our DFT code", "energy_above_hull_meV_per_atom": 30, "magnetic_order": "none"}, "notes_on_the_results": {"notes": ["Aligned by the mean electrostatic potential, HSE06's valence-band top lies 0.34 eV below r²SCAN+rVV10's, and its conduction-band bottom 0.18 eV above r²SCAN+rVV10's, whose gap is 2.42 eV with the supercell's settings. Unless it is said below, a deep level stays put while those edges move, so its depth changes by that edge's shift.", "With r²SCAN+rVV10, VASP also relaxed the states that are stable or nearly so in a larger supercell, of 96 atoms whose images lie 14.2 Å apart, and corrected them likewise. That changed their energies by 0.00 eV at 0. The results include those changes, while the structures and any other state's energy are the first cell's. Counting from the valence-band top, the first cell alone gave no level in the gap.", "The defect is neutral at every Fermi level, with no level in the gap. No positive state was found to be stable in the gap (though the crossing (+1/0) lies only 0.34 eV inside the valence band).", "At a charge of 0, it has 4 Se at 2.45 Å, where Mg had 4 Se at 2.55 Å.", "At a charge of +2 it or the atoms near it can rearrange, but the best such structure that was found misses being stable by 0.58 eV where it comes nearest: it has 4 Se at 2.34 to 2.53 Å, where Mg had 4 Se at 2.55 Å, and lies 0.4 Å off the site, and 2 Se atoms have moved 0.9 to 1.0 Å off their sites.", "These energies put the crystal 30 meV per atom above its competing phases of other formulas, which is within the functional's error, so it is taken as level with them, which narrows the chemical potentials' range or fixes them.", "When neutral it costs about nothing, so it mixes freely with the host.", "At a charge of +1, where it isn't stable, the last carriers may be the band's own, which only so small a cell holds near the defect. An electron that might trap itself beside it wasn't sought. Only the nearest neighbours are listed, so longer bonds may be left out. HSE06 often makes so wide a gap too narrow, by a few tenths of an eV or, in the widest, by over 2 eV, so levels may lie further from one edge or both than is given, and one just inside the true gap may be missed. The edges' error also passes into the formation energies of charged states, and of those with a shallow or localised carrier.", "The remaining notes are on the crystal's structure and ground state.", "Another structure of this formula, one from Alexandria in space group Pna2_1, lies 6 meV per atom below the crystal."]}, "run_times": {"this_property": ["Our DFT code, r²SCAN single point, 2 runs (4 atoms): 5 s (96 k-points) and 6 s (392 k-points) on 4 vCPUs (AMD EPYC).", "Our DFT code, r²SCAN single point with band energies, 3 runs (4 atoms): from 4 s (96 k-points, bands at 3 k-points) to 8 s (96 k-points, bands at 78 k-points) on 4 vCPUs (AMD EPYC), summing to 17 s.", "Our DFT code, HSE06 single point with band energies (4 atoms, 108 k-points, bands at 1 k-point): 15 s on 16 vCPUs (AMD EPYC).", "Our DFT code, r²SCAN DFPT Γ-point phonons, permittivity and Born charges with their ground state (4 atoms, 150 k-points, further k-points of its own for the field's response): 31 s on 4 vCPUs (AMD EPYC).", "pydefect, finite-size charge corrections, 18 runs: 2 to 3 s each on 4 vCPUs (Intel Xeon), summing to 43 s.", "Its runs, timed or not, include those on the perfect crystal, and any on an element, but not those behind its hull of competing phases."]}}